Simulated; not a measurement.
{"formula": "Sc3Ru3Ge2B", "space_group": "P-62m", "property": "optical response and colour of a metal", "method": {"name": "r²SCAN", "program": "dft", "known_error": "In our tests on 21 metals, its reflectance near 633 nm missed the measured one by 4 percentage points in the median, but by 19 to 28 in copper, TiN and AuAl₂, and in an earlier test by 38 in VN."}, "notes": ["The spectrum is that of independent particles, without local fields or spin–orbit coupling. The free electrons' damping isn't calculated, but taken as 0.1 eV. The transitions between bands are smeared by 0.1 eV, and their lifetimes, which would smooth peaks and dips, are left out.", "A reflectance is a flat surface's at normal incidence, and the colour is that of its mirror reflection in daylight. They and ε are means over polarisations. The film is free-standing and has that mean ε, and the sunlight is AM1.5G. The sphere is far smaller than the wavelength, and a value for a range is a mean over photon energy. The dip is the lowest clear local minimum from 390 to 750 nm, and its place is only rough.", "The lowest plasmon is taken as the first energy at which ε₁ rises through zero with an ε₂ under 2, or under 5 if that zero is sharp. The strongest peak of energy loss can lie far higher. Over 8 eV ε₁ often grazes zero, so the plasmon can be many eV wide, and another zero could have counted. Its energy hasn't been tested against measurement."], "structure": {"cell": {"a": 6.869, "c": 3.272}, "sites": [["Sc", "3f", 0.3756, 0, 0], ["Ru", "3g", 0.7645, 0, 0.5], ["Ge", "2d", "1/3", "2/3", 0.5], ["B", "1a", 0, 0, 0]], "relaxed_in": "r²SCAN", "starting_structure": "a guess, made by putting other elements into another crystal's structure, and relaxing or resizing it with learned potentials"}, "values": {"unscreened_plasma_energy_of_free_electrons_eV": 3.22, "least_unscreened_plasma_energy_over_polarisations_eV": 2.2, "polarisation_of_plasmon_and_onset": "along c", "lowest_plasmon_eV": 15.43, "interband_onset_eV": null, "reflectance_percent": {"450 nm": 47, "550 nm": 49, "633 nm": 56, "650 nm": 57}, "permittivity_at_633_nm": {"ε1": 3.9, "ε2": 24}, "dip_in_reflectance": {"wavelength_nm": 510, "reflectance_percent": 47}, "interband_ε2": {"0.5 eV": 6.1, "0.75 eV": 5.8, "1 eV": 9.2, "1.25 eV": 29, "1.5 eV": 34, "2 eV": 22, "3 eV": 21, "5 eV": 11}, "colour_CIELAB": {"L*": 76, "a*": 4, "b*": 3, "C*": 5}, "sunlight_absorbed_by_an_opaque_piece_percent": 47, "daylight_through_a_10_nm_film_percent": 25, "width_of_hyperbolic_range_eV": 0.06, "absorption_of_a_small_sphere_in_water_um2_per_um3": {"400 to 700 nm": 11, "700 to 1350 nm": 2.4}, "mean_interband_ε2_from_800_to_2500_nm": 17}, "ground_state": {"method": "r²SCAN", "program": "dft", "energy_above_hull_meV_per_atom": 0, "magnetic_order": "none"}, "notes_on_the_results": {"notes": ["The DFT code found the electrons' ground state again for the spectrum, with its own PAW datasets, at the structure that an earlier build had relaxed. The spectrum's ε₁ includes, at each photon energy, the part from the empty bands above those that are summed, and from the atoms' cores where their datasets allow that.", "The free electrons' plasma energy is 3.22 eV (2.2 across c and 4.6 along c). The plasmon is given for light polarised along c, where the crystal conducts best. That polarisation's ε₁ first rises through zero at 0.79 eV, but with an ε₂ of 15 that is too damped to count as a plasmon. The lowest zero that is sharp, or has little loss, is the plasmon at 15.43 eV.", "Up to 8 eV, the mean ε₂ of the transitions between bands has local peaks of 35 at 1.4 eV and 21 at 3.2 eV. For light polarised along c, the ε₂ of the transitions between bands is already over 1 at 0.3 eV, the lowest energy that is looked at, so no onset is given. A clear window, in which it stays under 1 just above the plasmon, is looked for only where the plasmon lies under 5 eV.", "At 633 nm, by axis, ε is 9.4 + 26i across c and −7.1 + 21i along c. Depending on the polarisation, it reflects 54% across c and 62% along c, a contrast of 8 points.", "The absorption of a small sphere of it in water has no strong, clear peak between 0.5 and 5 eV, but rises to 45 μm² per μm³ by 5 eV. The sphere's plasmon needs ε₁ near −3.5 and a small ε₂.", "From 0.56 eV to 0.62 eV the crystal is hyperbolic: ε₁ is negative for one polarisation and positive for another, and in both larger in size than ε₂. The loss matters least at 0.57 eV, where ε is 8.1 + 5.9i across c and −29 + 21i along c. Its lower end is set by the positive ε₁, and just beyond it ε is 6.2 + 6.5i across c. Its upper end is set by the negative ε₁, and just beyond it ε is −18 + 19i along c.", "ε₁ only grazes zero at the plasmon of 15.43 eV, so a small change in ε₁ would remove that crossing. At energies just above the plasmon it stays under 0.01, and it turns negative again at 15.51 eV. Its widest positive stretch after that is from 19.33 eV to the spectrum's end, at 24.00 eV."]}, "run_times": {"this_property": ["r²SCAN single point with independent-particle optics (9 atoms, 637 k-points, 73 empty bands, k·p interpolation between the k-points): 33 s on 16 vCPUs (Intel Xeon)."]}}